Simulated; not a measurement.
{"formula": "Th3GeSe2", "space_group": "Immm", "property": "relaxed structure and formation energy", "method": {"name": "r²SCAN+rVV10", "program": "our DFT code"}, "notes": ["A learned potential took the relaxation's first steps, and DFT finished it. No distortion of lower symmetry was looked for, except any that an order of spins or orbitals brings, so the crystal may be unstable against one.", "The values with spin–orbit coupling rest on a further run, with no atom moved. All the others leave it out. In our tests on ThN and ThTe, the coupling raised the formation energy by 0.01 eV per atom in our DFT code, but by 0.06 and 0.03 in VASP.", "The hull is built from a list of measured and predicted phases of these elements, in the same method. Most of those were relaxed by a learned potential and then loosely by DFT, which in a few left the potential's cell as it was.", "In our tests the cohesive energies of Th to Cm missed by up to 1 eV per atom.", "The states at the Fermi level are averaged over about 0.1 eV.", "A label such as Th1 counts that element's sites, in the structure's order.", "The formation energy is relative to fcc Th, diamond Ge and trigonal Se.", "Thorium has no stable isotope, so this crystal is radioactive."], "values": {"formation_energy_eV_per_atom": -1.529, "energy_above_hull_meV_per_atom": 0, "cohesive_energy_eV_per_atom": 6.28, "band_gap_eV": 0.0, "states_at_fermi_level_per_eV_per_atom": 0.65, "unenhanced_sommerfeld_coefficient_mJ_per_K2_per_mol_of_atoms": 1.52, "density_g_per_cm3": 9.6, "volume_Å3_per_atom": 26.73, "magnetic_order": "none", "formation_energy_with_spin_orbit_eV_per_atom": -1.521, "band_gap_with_spin_orbit_eV": 0.0, "states_at_fermi_level_with_spin_orbit_per_eV_per_atom": 0.64, "dimensions_of_bonding": 3, "is_polar": false, "nearest_neighbours_Å": {"Th–Ge": 2.95, "Th–Se": 2.98}, "neighbours": {"Th1": "2 Ge at 2.98 Å and 4 Se at 3.00 Å", "Th2": "2 Ge at 2.95 Å and 4 Se (2 at 2.98 and 2 at 3.03 Å) [ThSe₄, with angles of 89 and 178°]", "Ge": "6 Th (4 at 2.95 and 2 at 2.98 Å) [octahedron]", "Se": "6 Th (2 at 2.98, 2 at 3.00 and 2 at 3.03 Å) [SeTh₆ octahedron]"}, "lowest_mixture_of_other_formulas": [{"formula": "Th4GeSe3", "space_group": "P2/c", "share_of_atoms": 0.667, "formation_energy_eV_per_atom": -1.583, "structure_is_by_analogy": true}, {"formula": "Th2GeSe", "space_group": "R-3m", "share_of_atoms": 0.333, "formation_energy_eV_per_atom": -1.399, "structure_is_from": "Alexandria"}], "energy_above_that_mixture_meV_per_atom": -7}, "structure": {"cell": {"a": 4.266, "b": 5.968, "c": 12.599}, "sites": [["Th", "2a", 0, 0, 0], ["Th", "4i", 0, 0, 0.338], ["Ge", "2d", 0.5, 0, 0.5], ["Se", "4j", 0.5, 0, 0.167]], "relaxed_in": "r²SCAN+rVV10", "before_relaxation": {"source": "a calculated one from the Alexandria database", "space_group": "Immm", "cell": {"a": 4.303, "b": 5.997, "c": 12.575}, "sites": [["Th", "2a", 0, 0, 0], ["Th", "4i", 0, 0, 0.3369], ["Ge", "2d", 0.5, 0, 0.5], ["Se", "4j", 0.5, 0, 0.1666]]}}, "notes_on_the_results": {"notes": ["Through its 4 Se, Th1 shares edges with 4 Th, and corners with 12 Th (Th–Se–Th 89 to 179°). Through its 4 Se, Th2 shares edges with 5 Th, and corners with 10 Th (Th–Se–Th 89 to 179°). That count leaves out Ge.", "Another structure of this formula, one from Alexandria in space group C2/m, lies 2 meV per atom above the crystal, which counts as a tie, and has nearly the same volume.", "No lower state came from starting with parallel spins."], "on_the_method": {"known_error": "On compounds with a large volume per atom in our tests, it missed measured formation enthalpies by 0.06 eV per atom and volumes by 1.7% on average. Its competing phases and elements may have used any of our builds. Put on one zero, their energies agreed within 0.13 meV per atom in nine of ten, but about one magnetic run in fifty ended in another state."}}, "run_times": {"relaxation_and_ground_state": ["The learned potential PET-MAD, first guess at the structure, which DFT may not use (6 atoms): 14 s on 4 vCPUs (AMD EPYC).", "Our DFT code, r²SCAN+rVV10 single point, 5 runs (6 atoms): from 16 s (192 k-points, light settings) to 34 s (540 k-points) on 4 vCPUs (Intel Xeon), summing to 1.8 min.", "Our DFT code, r²SCAN+rVV10 relaxation (6 atoms, 240 k-points, 5 steps): 11 s on 16 vCPUs (Intel Xeon).", "Our DFT code, r²SCAN+rVV10 single point with band energies (6 atoms, 320 k-points, bands at 210 k-points): 7 s on 16 vCPUs (AMD EPYC).", "Our DFT code, r²SCAN+rVV10 single point with density of states (6 atoms, 135 k-points, 1,080-point k-mesh for the density of states): 16 s on 16 vCPUs (Intel Xeon).", "Our DFT code, r²SCAN+rVV10+SOC single point with density of states (6 atoms, 135 k-points, 1,080-point k-mesh for the density of states): 34 s on 16 vCPUs (Intel Xeon).", "Together these used 26 vCPU-minutes."]}}